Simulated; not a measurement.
{"material": "amorphous Pr₀.₉Ti₀.₁O₀.₉₄N₀.₄ on 4H-SiC", "family": "amorphous insulators on GaN and silicon carbide", "design": {"channel": "4H-SiC", "host": "Pr", "guest": "Ti", "share": 0.1, "nitrogen": 0.3}, "what": "one periodic stack of amorphous Pr₀.₉Ti₀.₁O₀.₉₄N₀.₄ and 4H-SiC(0001), with two interfaces", "formula": "Pr35Ti4C120H24N19O44Si120", "method": "Quenched from the melt with the learned potential PET-MAD, and partly relaxed in r²SCAN (our DFT code) with the channel's inner planes held. The barriers use this stack's line-up, HSE06 edges for the channel, and dielectric-dependent PBE0 edges for the vibrating glass. The channel is two mirrored halves, whose backs are capped with hydrogen and face each other across a gap.", "check_against_measurements": {"summary": "Barriers for holes were compared with 18 photoemission values from three groups, mostly of simple oxides on GaN. A change of insulator within one group's values was 0.63 eV off, against 1.03 eV for predicting no change, but among the metal oxides alone it was hardly better than predicting no change. Barriers for electrons failed the same check (1.6 eV off, no better than no change), and oxynitrides, the interface's own dipole and the other properties are unchecked.", "properties": {"barrier for holes": {"bar": "missed, with an error in a change of 0.63 eV, where 0.5 was allowed and predicting no change gives 1.03", "least_change_taken_as_resolved": "0.65 eV"}}, "failed": {"barrier for electrons": "an error in a change of 1.63 eV, against a bar of 0.50 and 1.60 for predicting no change"}}, "known_limit": "Against 12 measured cases on GaN and SiC, ten of this method's conduction edges were within about 0.8 eV, as often high as low. MgO's was about 3 eV too low, and that of an oxide of Al and Ti 1.5 eV too high. So a change in the barrier for electrons between insulators was no better than predicting none. Where our DFT code holds a lanthanide's 4f shell in the core, it uses pslibrary's PAW files with an added f projector. That projector was set by agreement with VASP, so a repeat in VASP isn't wholly independent.", "caveats": ["The learned potential treated Pr as La. DFT has Pr with its 4f shell in the core, so the edges leave out any 4f levels.", "By our own rule, a cell is partly crystallised if its cations' strongest Bragg peak is over half a perfect crystal's. Glassy ones have 0.15 to 0.4 of it, and some lie between.", "The hybrid's gaps of these glasses can miss those of real films by about 2 eV either way. Silica's is 9.9 eV against a measured 8.9 (Afanas'ev and Stesmans, 2000), and MgO's barriers on GaN are 2.3 eV for holes and 0.1 for electrons, against a measured 1.2 and 2.8 (Supardan and colleagues, 2019)."], "quench_ps": 13.8, "partly_crystallised": false, "strongest_bragg_peak_of_the_cations": 0.31, "barriers_ev": {"electrons": 0.118, "holes": 0.003}, "r2scan_gap_at_one_k_point_ev": 0.855, "largest_force_left_ev_angstrom": 0.192, "structure_from_learned_potential": {"lattice_angstrom": [[9.228, 5.328, 0.0], [-9.228, 5.328, 0.0], [0.0, 0.0, 48.458]], "sites_fractional": [["Si", 0.0016, 0.5044, 0.5662], ["Si", 0.1666, 0.8332, 0.5678], ["Si", 0.9934, 0.9966, 0.567], ["Si", 0.1662, 0.3318, 0.5598], ["Si", 0.3333, 0.6568, 0.567], ["Si", 0.3368, 0.1672, 0.5685], ["Si", 0.4997, 0.496, 0.5596], ["Si", 0.6636, 0.8302, 0.5663], ["Si", 0.5023, 0.0005, 0.5658], ["Si", 0.6703, 0.3395, 0.5687], ["Si", 0.8326, 0.6668, 0.567], ["Si", 0.836, 0.1721, 0.568], ["C", 0.17, 0.6681, 0.5534], ["C", 0.3331, 0.9995, 0.5536], ["C", 0.166, 0.1628, 0.5537], ["C", 0.3333, 0.4969, 0.5501], ["C", 0.4978, 0.8302, 0.5533], ["C", 0.5005, 0.3295, 0.5522], ["C", 0.6671, 0.6668, 0.5521], ["C", 0.8301, 0.9998, 0.5532], ["C", 0.6686, 0.1701, 0.5536], ["C", 0.8342, 0.502, 0.5531], ["C", 0.9998, 0.8331, 0.5536], ["C", 0.0015, 0.3369, 0.5522], ["Si", 0.1675, 0.6677, 0.5144], ["Si", 0.3332, 0.9998, 0.5144], ["Si", 0.1667, 0.1652, 0.5137], ["Si", 0.3333, 0.5001, 0.5119], ["Si", 0.4994, 0.8332, 0.5142], ["Si", 0.5004, 0.3319, 0.5135], ["Si", 0.6673, 0.667, 0.5132], ["Si", 0.8321, 0.9998, 0.5143], ["Si", 0.6671, 0.1675, 0.5145], ["Si", 0.8333, 0.5002, 0.5142], ["Si", 0.9999, 0.8329, 0.5144], ["Si", 0.9996, 0.3339, 0.5132], ["C", 0.1667, 0.5, 0.5007], ["C", 0.3333, 0.8333, 0.5007], ["C", 0.1667, 1.0, 0.5007], ["C", 0.3333, 0.3333, 0.5007], ["C", 0.5, 0.6667, 0.5007], ["C", 0.5, 0.1667, 0.5007], ["C", 0.6667, 0.5, 0.5007], ["C", 0.8333, 0.8333, 0.5007], ["C", 0.6667, 1.0, 0.5007], ["C", 0.8333, 0.3333, 0.5007], ["C", 0.0, 0.6667, 0.5007], ["C", 0.0, 0.1667, 0.5007], ["Si", 0.1667, 0.5, 0.4616], ["Si", 0.3333, 0.8333, 0.4616], ["Si", 0.1667, 1.0, 0.4616], ["Si", 0.3333, 0.3333, 0.4616], ["Si", 0.5, 0.6667, 0.4616], ["Si", 0.5, 0.1667, 0.4616], ["Si", 0.6667, 0.5, 0.4616], ["Si", 0.8333, 0.8333, 0.4616], ["Si", 0.6667, 1.0, 0.4616], ["Si", 0.8333, 0.3333, 0.4616], ["Si", 0.0, 0.6667, 0.4616], ["Si", 0.0, 0.1667, 0.4616], ["C", 0.1667, 0.6667, 0.4486], ["C", 0.3333, 0.0, 0.4486], ["C", 0.1667, 0.1667, 0.4486], ["C", 0.3333, 0.5, 0.4486], ["C", 0.5, 0.8333, 0.4486], ["C", 0.5, 0.3333, 0.4486], ["C", 0.6667, 0.6667, 0.4486], ["C", 0.8333, 0.0, 0.4486], ["C", 0.6667, 0.1667, 0.4486], ["C", 0.8333, 0.5, 0.4486], ["C", 0.0, 0.8333, 0.4486], ["C", 0.0, 0.3333, 0.4486], ["Si", 0.1667, 0.6667, 0.4096], ["Si", 0.3333, 0.0, 0.4096], ["Si", 0.1667, 0.1667, 0.4096], ["Si", 0.3333, 0.5, 0.4096], ["Si", 0.5, 0.8333, 0.4096], ["Si", 0.5, 0.3333, 0.4096], ["Si", 0.6667, 0.6667, 0.4096], ["Si", 0.8333, 0.0, 0.4096], ["Si", 0.6667, 0.1667, 0.4096], ["Si", 0.8333, 0.5, 0.4096], ["Si", 0.0, 0.8333, 0.4096], ["Si", 0.0, 0.3333, 0.4096], ["C", 1.0, 0.5, 0.3968], ["C", 0.1667, 0.8333, 0.3968], ["C", 0.0, 0.0, 0.3968], ["C", 0.1667, 0.3333, 0.3968], ["C", 0.3333, 0.6667, 0.3968], ["C", 0.3333, 0.1667, 0.3968], ["C", 0.5, 0.5, 0.3968], ["C", 0.6667, 0.8333, 0.3968], ["C", 0.5, 1.0, 0.3968], ["C", 0.6667, 0.3333, 0.3968], ["C", 0.8333, 0.6667, 0.3968], ["C", 0.8333, 0.1667, 0.3968], ["Si", 1.0, 0.5, 0.3577], ["Si", 0.1667, 0.8333, 0.3577], ["Si", 0.0, 0.0, 0.3577], ["Si", 0.1667, 0.3333, 0.3577], ["Si", 0.3333, 0.6667, 0.3577], ["Si", 0.3333, 0.1667, 0.3577], ["Si", 0.5, 0.5, 0.3577], ["Si", 0.6667, 0.8333, 0.3577], ["Si", 0.5, 1.0, 0.3577], ["Si", 0.6667, 0.3333, 0.3577], ["Si", 0.8333, 0.6667, 0.3577], ["Si", 0.8333, 0.1667, 0.3577], ["C", 0.1667, 0.6667, 0.3447], ["C", 0.3333, 0.0, 0.3447], ["C", 0.1667, 0.1667, 0.3447], ["C", 0.3333, 0.5, 0.3447], ["C", 0.5, 0.8333, 0.3447], ["C", 0.5, 0.3333, 0.3447], ["C", 0.6667, 0.6667, 0.3447], ["C", 0.8333, 0.0, 0.3447], ["C", 0.6667, 0.1667, 0.3447], ["C", 0.8333, 0.5, 0.3447], ["C", 0.0, 0.8333, 0.3447], ["C", 0.0, 0.3333, 0.3447], ["H", 0.1667, 0.6667, 0.3226], ["H", 0.3333, 0.0, 0.3226], ["H", 0.1667, 0.1667, 0.3226], ["H", 0.3333, 0.5, 0.3226], ["H", 0.5, 0.8333, 0.3226], ["H", 0.5, 0.3333, 0.3226], ["H", 0.6667, 0.6667, 0.3226], ["H", 0.8333, 0.0, 0.3226], ["H", 0.6667, 0.1667, 0.3226], ["H", 0.8333, 0.5, 0.3226], ["H", 0.0, 0.8333, 0.3226], ["H", 0.0, 0.3333, 0.3226], ["Si", 0.0074, 0.5019, 0.9991], ["Si", 0.1614, 0.8327, 0.9996], ["Si", 0.997, 0.998, 0.0054], ["Si", 0.1634, 0.3271, 0.9984], ["Si", 0.3347, 0.6689, 0.999], ["Si", 0.3316, 0.1618, 0.9969], ["Si", 0.4948, 0.4975, 0.998], ["Si", 0.6697, 0.841, 0.001], ["Si", 0.5012, 0.002, 0.9995], ["Si", 0.6685, 0.3363, 0.9982], ["Si", 0.8303, 0.6662, 0.9987], ["Si", 0.8387, 0.174, 0.0016], ["C", 0.1689, 0.6697, 0.0127], ["C", 0.3326, 0.9984, 0.0121], ["C", 0.1687, 0.165, 0.0133], ["C", 0.3307, 0.4988, 0.0118], ["C", 0.5001, 0.8354, 0.0129], ["C", 0.4987, 0.3324, 0.0112], ["C", 0.6639, 0.6669, 0.0118], ["C", 0.8335, 0.0046, 0.015], ["C", 0.667, 0.1691, 0.0126], ["C", 0.8362, 0.5017, 0.0117], ["C", 0.9953, 0.8287, 0.0139], ["C", 0.0038, 0.3363, 0.0136], ["Si", 0.1672, 0.6672, 0.0516], ["Si", 0.3334, 0.9999, 0.0514], ["Si", 0.1675, 0.1667, 0.052], ["Si", 0.3328, 0.4997, 0.0512], ["Si", 0.4994, 0.8335, 0.0519], ["Si", 0.4994, 0.333, 0.0509], ["Si", 0.6657, 0.666, 0.0513], ["Si", 0.8335, 0.0009, 0.0532], ["Si", 0.6664, 0.1674, 0.0518], ["Si", 0.8338, 0.5002, 0.0512], ["Si", 0.9991, 0.8322, 0.0526], ["Si", 0.0012, 0.3344, 0.0521], ["C", 0.1667, 0.5, 0.0648], ["C", 0.3333, 0.8333, 0.0648], ["C", 0.1667, 1.0, 0.0648], ["C", 0.3333, 0.3333, 0.0648], ["C", 0.5, 0.6667, 0.0648], ["C", 0.5, 0.1667, 0.0648], ["C", 0.6667, 0.5, 0.0648], ["C", 0.8333, 0.8333, 0.0648], ["C", 0.6667, 1.0, 0.0648], ["C", 0.8333, 0.3333, 0.0648], ["C", 0.0, 0.6667, 0.0648], ["C", 0.0, 0.1667, 0.0648], ["Si", 0.1667, 0.5, 0.1039], ["Si", 0.3333, 0.8333, 0.1039], ["Si", 0.1667, 1.0, 0.1039], ["Si", 0.3333, 0.3333, 0.1039], ["Si", 0.5, 0.6667, 0.1039], ["Si", 0.5, 0.1667, 0.1039], ["Si", 0.6667, 0.5, 0.1039], ["Si", 0.8333, 0.8333, 0.1039], ["Si", 0.6667, 1.0, 0.1039], ["Si", 0.8333, 0.3333, 0.1039], ["Si", 0.0, 0.6667, 0.1039], ["Si", 0.0, 0.1667, 0.1039], ["C", 0.1667, 0.6667, 0.1169], ["C", 0.3333, 0.0, 0.1169], ["C", 0.1667, 0.1667, 0.1169], ["C", 0.3333, 0.5, 0.1169], ["C", 0.5, 0.8333, 0.1169], ["C", 0.5, 0.3333, 0.1169], ["C", 0.6667, 0.6667, 0.1169], ["C", 0.8333, 0.0, 0.1169], ["C", 0.6667, 0.1667, 0.1169], ["C", 0.8333, 0.5, 0.1169], ["C", 0.0, 0.8333, 0.1169], ["C", 0.0, 0.3333, 0.1169], ["Si", 0.1667, 0.6667, 0.1559], ["Si", 0.3333, 0.0, 0.1559], ["Si", 0.1667, 0.1667, 0.1559], ["Si", 0.3333, 0.5, 0.1559], ["Si", 0.5, 0.8333, 0.1559], ["Si", 0.5, 0.3333, 0.1559], ["Si", 0.6667, 0.6667, 0.1559], ["Si", 0.8333, 0.0, 0.1559], ["Si", 0.6667, 0.1667, 0.1559], ["Si", 0.8333, 0.5, 0.1559], ["Si", 0.0, 0.8333, 0.1559], ["Si", 0.0, 0.3333, 0.1559], ["C", 1.0, 0.5, 0.1688], ["C", 0.1667, 0.8333, 0.1688], ["C", 0.0, 0.0, 0.1688], ["C", 0.1667, 0.3333, 0.1688], ["C", 0.3333, 0.6667, 0.1688], ["C", 0.3333, 0.1667, 0.1688], ["C", 0.5, 0.5, 0.1688], ["C", 0.6667, 0.8333, 0.1688], ["C", 0.5, 1.0, 0.1688], ["C", 0.6667, 0.3333, 0.1688], ["C", 0.8333, 0.6667, 0.1688], ["C", 0.8333, 0.1667, 0.1688], ["Si", 1.0, 0.5, 0.2078], ["Si", 0.1667, 0.8333, 0.2078], ["Si", 0.0, 0.0, 0.2078], ["Si", 0.1667, 0.3333, 0.2078], ["Si", 0.3333, 0.6667, 0.2078], ["Si", 0.3333, 0.1667, 0.2078], ["Si", 0.5, 0.5, 0.2078], ["Si", 0.6667, 0.8333, 0.2078], ["Si", 0.5, 1.0, 0.2078], ["Si", 0.6667, 0.3333, 0.2078], ["Si", 0.8333, 0.6667, 0.2078], ["Si", 0.8333, 0.1667, 0.2078], ["C", 0.1667, 0.6667, 0.2209], ["C", 0.3333, 0.0, 0.2209], ["C", 0.1667, 0.1667, 0.2209], ["C", 0.3333, 0.5, 0.2209], ["C", 0.5, 0.8333, 0.2209], ["C", 0.5, 0.3333, 0.2209], ["C", 0.6667, 0.6667, 0.2209], ["C", 0.8333, 0.0, 0.2209], ["C", 0.6667, 0.1667, 0.2209], ["C", 0.8333, 0.5, 0.2209], ["C", 0.0, 0.8333, 0.2209], ["C", 0.0, 0.3333, 0.2209], ["H", 0.1667, 0.6667, 0.2429], ["H", 0.3333, 0.0, 0.2429], ["H", 0.1667, 0.1667, 0.2429], ["H", 0.3333, 0.5, 0.2429], ["H", 0.5, 0.8333, 0.2429], ["H", 0.5, 0.3333, 0.2429], ["H", 0.6667, 0.6667, 0.2429], ["H", 0.8333, 0.0, 0.2429], ["H", 0.6667, 0.1667, 0.2429], ["H", 0.8333, 0.5, 0.2429], ["H", 0.0, 0.8333, 0.2429], ["H", 0.0, 0.3333, 0.2429], ["O", 0.3802, 0.2002, 0.8393], ["Pr", 0.467, 0.3082, 0.6821], ["Pr", 0.6823, 0.3104, 0.8535], ["O", 0.0869, 0.0144, 0.8977], ["Pr", 0.9071, 0.5867, 0.6355], ["Pr", 0.5439, 0.9175, 0.8789], ["N", 0.6933, 0.879, 0.9665], ["Pr", 0.8524, 0.5125, 0.7285], ["O", 0.1392, 0.8305, 0.9663], ["O", 0.3585, 0.4685, 0.8393], ["O", 0.7253, 0.7868, 0.7901], ["Pr", 0.3288, 0.784, 0.6291], ["N", 0.6262, 0.4864, 0.8333], ["N", 0.7533, 0.0282, 0.9136], ["O", 0.8255, 0.6693, 0.9648], ["O", 0.6554, 0.8118, 0.5997], ["O", 0.9145, 0.1174, 0.7797], ["O", 0.1036, 0.674, 0.726], ["N", 0.9233, 0.4975, 0.8372], ["N", 0.6622, 0.3527, 0.6037], ["Pr", 0.3185, 0.7501, 0.7493], ["O", 0.4886, 0.4982, 0.9639], ["O", 0.4133, 0.8994, 0.7882], ["Pr", 0.9842, 0.7919, 0.8792], ["O", 0.0216, 0.1524, 0.6492], ["N", 0.9855, 0.8106, 0.6664], ["O", 0.0044, 0.8533, 0.8313], ["Pr", 0.4912, 0.245, 0.9295], ["O", 0.0922, 0.6753, 0.9024], ["Pr", 0.2572, 0.4726, 0.9336], ["O", 0.5092, 0.7452, 0.723], ["O", 0.0269, 0.5047, 0.9657], ["Pr", 0.5035, 0.1598, 0.7656], ["N", 0.7798, 0.6859, 0.728], ["O", 0.6753, 0.3429, 0.9644], ["O", 0.007, 0.51, 0.5994], ["N", 0.8599, 0.1939, 0.6021], ["N", 0.3343, 0.6153, 0.6009], ["Pr", 0.8359, 0.627, 0.806], ["Pr", 0.3291, 0.578, 0.6852], ["Pr", 0.1197, 0.3891, 0.6236], ["O", 0.4588, 0.7008, 0.9064], ["N", 0.3586, 0.432, 0.655], ["Pr", 0.6459, 0.6954, 0.9377], ["O", 0.5933, 0.3378, 0.7283], ["O", 0.4274, 0.028, 0.906], ["N", 0.1501, 0.2995, 0.964], ["O", 0.0674, 0.3354, 0.8948], ["O", 0.5133, 0.0079, 0.9649], ["O", 0.3842, 0.373, 0.9032], ["Pr", 0.5392, 0.5537, 0.6216], ["O", 0.1646, 0.8327, 0.6017], ["O", 0.8195, 0.6659, 0.6002], ["Pr", 0.2973, 0.8378, 0.9351], ["O", 0.2287, 0.114, 0.6824], ["Ti", 0.444, 0.3746, 0.8203], ["Pr", 0.5112, 0.5381, 0.7466], ["N", 0.043, 0.0398, 0.7324], ["Pr", 0.4656, 0.7285, 0.8132], ["Pr", 0.7609, 0.7602, 0.6837], ["O", 0.7962, 0.0311, 0.699], ["Pr", 0.5572, 0.5879, 0.873], ["Pr", 0.1464, 0.0208, 0.6357], ["Pr", 0.2734, 0.9474, 0.8206], ["Pr", 0.8559, 0.9769, 0.8251], ["O", 0.3567, 0.5824, 0.7747], ["Pr", 0.5676, 0.9954, 0.6911], ["O", 0.3417, 0.6786, 0.9651], ["N", 0.7663, 0.3155, 0.9015], ["Pr", 0.194, 0.2271, 0.8693], ["O", 0.5196, 0.8019, 0.661], ["O", 0.4066, 0.9801, 0.7259], ["O", 0.6811, 0.5418, 0.6598], ["O", 0.9852, 0.9962, 0.6002], ["O", 0.507, 0.0042, 0.6], ["N", 0.3181, 0.7818, 0.8457], ["N", 0.5113, 0.1363, 0.6565], ["Pr", 0.7987, 0.9203, 0.747], ["O", 0.0579, 0.2104, 0.8319], ["Pr", 0.1683, 0.2005, 0.7674], ["Pr", 0.0705, 0.1962, 0.6953], ["Ti", 0.8548, 0.21, 0.8944], ["Pr", 0.1333, 0.9, 0.7093], ["Pr", 0.8793, 0.5155, 0.9342], ["Pr", 0.1327, 0.5583, 0.8629], ["O", 0.4462, 0.3549, 0.7822], ["O", 0.8452, 0.1806, 0.9678], ["O", 0.6631, 0.2143, 0.8063], ["Ti", 0.5203, 0.1757, 0.6183], ["O", 0.2616, 0.0573, 0.7787], ["O", 0.7714, 0.6421, 0.9018], ["Pr", 0.0869, 0.0749, 0.9465], ["O", 0.7767, 0.1444, 0.859], ["N", 0.1482, 0.5692, 0.6546], ["N", 0.3487, 0.1713, 0.6034], ["N", 0.316, 0.1401, 0.962], ["Pr", 0.7947, 0.0105, 0.6285], ["O", 0.8753, 0.4822, 0.774], ["Pr", 0.9039, 0.3174, 0.8023], ["N", 0.6438, 0.8072, 0.8502], ["O", 0.2947, 0.3832, 0.7215], ["Ti", 0.6962, 0.034, 0.9493]]}, "structure_after_r2scan": {"lattice_angstrom": [[9.228, 5.328, 0.0], [-9.228, 5.328, 0.0], [0.0, 0.0, 48.458]], "sites_fractional": [["Si", 0.0005, 0.5042, 0.5665], ["Si", 0.169, 0.8325, 0.569], ["Si", 0.9956, 0.9961, 0.568], ["Si", 0.1659, 0.3321, 0.5582], ["Si", 0.3306, 0.6507, 0.5661], ["Si", 0.3357, 0.1687, 0.5685], ["Si", 0.4991, 0.4984, 0.5558], ["Si", 0.6618, 0.8308, 0.5673], ["Si", 0.5017, 0.0011, 0.5652], ["Si", 0.6705, 0.3372, 0.5684], ["Si", 0.834, 0.6661, 0.5675], ["Si", 0.8364, 0.1702, 0.5682], ["C", 0.1694, 0.667, 0.5536], ["C", 0.3328, 0.0007, 0.5539], ["C", 0.1655, 0.1634, 0.554], ["C", 0.3323, 0.4949, 0.5485], ["C", 0.4963, 0.8291, 0.5535], ["C", 0.5007, 0.3319, 0.5526], ["C", 0.6672, 0.6676, 0.5528], ["C", 0.8314, 0.9982, 0.554], ["C", 0.6691, 0.1691, 0.5534], ["C", 0.8336, 0.5012, 0.5532], ["C", 0.0013, 0.8328, 0.5544], ["C", 0.0006, 0.3364, 0.5525], ["Si", 0.1674, 0.6681, 0.5145], ["Si", 0.3325, 0.9995, 0.5147], ["Si", 0.166, 0.1648, 0.5136], ["Si", 0.3326, 0.4997, 0.5107], ["Si", 0.4991, 0.8333, 0.5143], ["Si", 0.5004, 0.3318, 0.5131], ["Si", 0.6682, 0.6679, 0.513], ["Si", 0.832, 0.9994, 0.5148], ["Si", 0.6677, 0.1674, 0.5145], ["Si", 0.8338, 0.5003, 0.5144], ["Si", 0.0004, 0.8325, 0.5149], ["Si", 0.9993, 0.3338, 0.5132], ["C", 0.1667, 0.5, 0.5007], ["C", 0.3333, 0.8333, 0.5007], ["C", 0.1667, 1.0, 0.5007], ["C", 0.3333, 0.3333, 0.5007], ["C", 0.5, 0.6667, 0.5007], ["C", 0.5, 0.1667, 0.5007], ["C", 0.6667, 0.5, 0.5007], ["C", 0.8333, 0.8333, 0.5007], ["C", 0.6667, 1.0, 0.5007], ["C", 0.8333, 0.3333, 0.5007], ["C", 0.0, 0.6667, 0.5007], ["C", 0.0, 0.1667, 0.5007], ["Si", 0.1667, 0.5, 0.4616], ["Si", 0.3333, 0.8333, 0.4616], ["Si", 0.1667, 1.0, 0.4616], ["Si", 0.3333, 0.3333, 0.4616], ["Si", 0.5, 0.6667, 0.4616], ["Si", 0.5, 0.1667, 0.4616], ["Si", 0.6667, 0.5, 0.4616], ["Si", 0.8333, 0.8333, 0.4616], ["Si", 0.6667, 1.0, 0.4616], ["Si", 0.8333, 0.3333, 0.4616], ["Si", 0.0, 0.6667, 0.4616], ["Si", 0.0, 0.1667, 0.4616], ["C", 0.1667, 0.6667, 0.4486], ["C", 0.3333, 0.0, 0.4486], ["C", 0.1667, 0.1667, 0.4486], ["C", 0.3333, 0.5, 0.4486], ["C", 0.5, 0.8333, 0.4486], ["C", 0.5, 0.3333, 0.4486], ["C", 0.6667, 0.6667, 0.4486], ["C", 0.8333, 0.0, 0.4486], ["C", 0.6667, 0.1667, 0.4486], ["C", 0.8333, 0.5, 0.4486], ["C", 0.0, 0.8333, 0.4486], ["C", 0.0, 0.3333, 0.4486], ["Si", 0.1667, 0.6667, 0.4096], ["Si", 0.3333, 0.0, 0.4096], ["Si", 0.1667, 0.1667, 0.4096], ["Si", 0.3333, 0.5, 0.4096], ["Si", 0.5, 0.8333, 0.4096], ["Si", 0.5, 0.3333, 0.4096], ["Si", 0.6667, 0.6667, 0.4096], ["Si", 0.8333, 0.0, 0.4096], ["Si", 0.6667, 0.1667, 0.4096], ["Si", 0.8333, 0.5, 0.4096], ["Si", 0.0, 0.8333, 0.4096], ["Si", 0.0, 0.3333, 0.4096], ["C", 1.0, 0.5, 0.3968], ["C", 0.1667, 0.8333, 0.3968], ["C", 0.0, 0.0, 0.3968], ["C", 0.1667, 0.3333, 0.3968], ["C", 0.3333, 0.6667, 0.3968], ["C", 0.3333, 0.1667, 0.3968], ["C", 0.5, 0.5, 0.3968], ["C", 0.6667, 0.8333, 0.3968], ["C", 0.5, 1.0, 0.3968], ["C", 0.6667, 0.3333, 0.3968], ["C", 0.8333, 0.6667, 0.3968], ["C", 0.8333, 0.1667, 0.3968], ["Si", 1.0, 0.5, 0.3577], ["Si", 0.1667, 0.8333, 0.3577], ["Si", 0.0, 0.0, 0.3577], ["Si", 0.1667, 0.3333, 0.3577], ["Si", 0.3333, 0.6667, 0.3577], ["Si", 0.3333, 0.1667, 0.3577], ["Si", 0.5, 0.5, 0.3577], ["Si", 0.6667, 0.8333, 0.3577], ["Si", 0.5, 1.0, 0.3577], ["Si", 0.6667, 0.3333, 0.3577], ["Si", 0.8333, 0.6667, 0.3577], ["Si", 0.8333, 0.1667, 0.3577], ["C", 0.1667, 0.6667, 0.3447], ["C", 0.3333, 0.0, 0.3447], ["C", 0.1667, 0.1667, 0.3447], ["C", 0.3333, 0.5, 0.3447], ["C", 0.5, 0.8333, 0.3447], ["C", 0.5, 0.3333, 0.3447], ["C", 0.6667, 0.6667, 0.3447], ["C", 0.8333, 0.0, 0.3447], ["C", 0.6667, 0.1667, 0.3447], ["C", 0.8333, 0.5, 0.3447], ["C", 0.0, 0.8333, 0.3447], ["C", 0.0, 0.3333, 0.3447], ["H", 0.1667, 0.6667, 0.3226], ["H", 0.3333, 0.0, 0.3226], ["H", 0.1667, 0.1667, 0.3226], ["H", 0.3333, 0.5, 0.3226], ["H", 0.5, 0.8333, 0.3226], ["H", 0.5, 0.3333, 0.3226], ["H", 0.6667, 0.6667, 0.3226], ["H", 0.8333, 0.0, 0.3226], ["H", 0.6667, 0.1667, 0.3226], ["H", 0.8333, 0.5, 0.3226], ["H", 0.0, 0.8333, 0.3226], ["H", 0.0, 0.3333, 0.3226], ["Si", 0.0062, 0.5028, 0.9985], ["Si", 0.1646, 0.8347, 0.9994], ["Si", 0.9974, 0.9997, 0.0104], ["Si", 0.1579, 0.3226, 0.998], ["Si", 0.3334, 0.6646, 0.9989], ["Si", 0.3359, 0.1635, 0.9973], ["Si", 0.494, 0.4972, 0.9981], ["Si", 0.6696, 0.8389, 0.001], ["Si", 0.5002, 0.9989, 0.9994], ["Si", 0.6669, 0.3351, 0.9978], ["Si", 0.8288, 0.6643, 0.9983], ["Si", 0.8358, 0.175, 0.0012], ["C", 0.1688, 0.6699, 0.0123], ["C", 0.3338, 0.9986, 0.0123], ["C", 0.1689, 0.1638, 0.0134], ["C", 0.328, 0.495, 0.0117], ["C", 0.4995, 0.8326, 0.0128], ["C", 0.4996, 0.3335, 0.0114], ["C", 0.664, 0.6661, 0.0119], ["C", 0.8336, 0.0057, 0.0148], ["C", 0.6647, 0.1677, 0.0126], ["C", 0.835, 0.5009, 0.0114], ["C", 0.9956, 0.83, 0.0131], ["C", 0.0017, 0.3364, 0.0132], ["Si", 0.1677, 0.6673, 0.0513], ["Si", 0.3342, 0.9998, 0.0513], ["Si", 0.1684, 0.1673, 0.0527], ["Si", 0.3319, 0.499, 0.051], ["Si", 0.499, 0.8325, 0.0516], ["Si", 0.5, 0.333, 0.0508], ["Si", 0.6651, 0.6652, 0.0513], ["Si", 0.8325, 0.0013, 0.0536], ["Si", 0.6659, 0.1675, 0.0515], ["Si", 0.8331, 0.4996, 0.0509], ["Si", 0.9991, 0.8314, 0.0529], ["Si", 0.0007, 0.3348, 0.0517], ["C", 0.1667, 0.5, 0.0648], ["C", 0.3333, 0.8333, 0.0648], ["C", 0.1667, 1.0, 0.0648], ["C", 0.3333, 0.3333, 0.0648], ["C", 0.5, 0.6667, 0.0648], ["C", 0.5, 0.1667, 0.0648], ["C", 0.6667, 0.5, 0.0648], ["C", 0.8333, 0.8333, 0.0648], ["C", 0.6667, 1.0, 0.0648], ["C", 0.8333, 0.3333, 0.0648], ["C", 0.0, 0.6667, 0.0648], ["C", 0.0, 0.1667, 0.0648], ["Si", 0.1667, 0.5, 0.1039], ["Si", 0.3333, 0.8333, 0.1039], ["Si", 0.1667, 1.0, 0.1039], ["Si", 0.3333, 0.3333, 0.1039], ["Si", 0.5, 0.6667, 0.1039], ["Si", 0.5, 0.1667, 0.1039], ["Si", 0.6667, 0.5, 0.1039], ["Si", 0.8333, 0.8333, 0.1039], ["Si", 0.6667, 1.0, 0.1039], ["Si", 0.8333, 0.3333, 0.1039], ["Si", 0.0, 0.6667, 0.1039], ["Si", 0.0, 0.1667, 0.1039], ["C", 0.1667, 0.6667, 0.1169], ["C", 0.3333, 0.0, 0.1169], ["C", 0.1667, 0.1667, 0.1169], ["C", 0.3333, 0.5, 0.1169], ["C", 0.5, 0.8333, 0.1169], ["C", 0.5, 0.3333, 0.1169], ["C", 0.6667, 0.6667, 0.1169], ["C", 0.8333, 0.0, 0.1169], ["C", 0.6667, 0.1667, 0.1169], ["C", 0.8333, 0.5, 0.1169], ["C", 0.0, 0.8333, 0.1169], ["C", 0.0, 0.3333, 0.1169], ["Si", 0.1667, 0.6667, 0.1559], ["Si", 0.3333, 0.0, 0.1559], ["Si", 0.1667, 0.1667, 0.1559], ["Si", 0.3333, 0.5, 0.1559], ["Si", 0.5, 0.8333, 0.1559], ["Si", 0.5, 0.3333, 0.1559], ["Si", 0.6667, 0.6667, 0.1559], ["Si", 0.8333, 0.0, 0.1559], ["Si", 0.6667, 0.1667, 0.1559], ["Si", 0.8333, 0.5, 0.1559], ["Si", 0.0, 0.8333, 0.1559], ["Si", 0.0, 0.3333, 0.1559], ["C", 1.0, 0.5, 0.1688], ["C", 0.1667, 0.8333, 0.1688], ["C", 0.0, 0.0, 0.1688], ["C", 0.1667, 0.3333, 0.1688], ["C", 0.3333, 0.6667, 0.1688], ["C", 0.3333, 0.1667, 0.1688], ["C", 0.5, 0.5, 0.1688], ["C", 0.6667, 0.8333, 0.1688], ["C", 0.5, 1.0, 0.1688], ["C", 0.6667, 0.3333, 0.1688], ["C", 0.8333, 0.6667, 0.1688], ["C", 0.8333, 0.1667, 0.1688], ["Si", 1.0, 0.5, 0.2078], ["Si", 0.1667, 0.8333, 0.2078], ["Si", 0.0, 0.0, 0.2078], ["Si", 0.1667, 0.3333, 0.2078], ["Si", 0.3333, 0.6667, 0.2078], ["Si", 0.3333, 0.1667, 0.2078], ["Si", 0.5, 0.5, 0.2078], ["Si", 0.6667, 0.8333, 0.2078], ["Si", 0.5, 1.0, 0.2078], ["Si", 0.6667, 0.3333, 0.2078], ["Si", 0.8333, 0.6667, 0.2078], ["Si", 0.8333, 0.1667, 0.2078], ["C", 0.1667, 0.6667, 0.2209], ["C", 0.3333, 0.0, 0.2209], ["C", 0.1667, 0.1667, 0.2209], ["C", 0.3333, 0.5, 0.2209], ["C", 0.5, 0.8333, 0.2209], ["C", 0.5, 0.3333, 0.2209], ["C", 0.6667, 0.6667, 0.2209], ["C", 0.8333, 0.0, 0.2209], ["C", 0.6667, 0.1667, 0.2209], ["C", 0.8333, 0.5, 0.2209], ["C", 0.0, 0.8333, 0.2209], ["C", 0.0, 0.3333, 0.2209], ["H", 0.1667, 0.6667, 0.2429], ["H", 0.3333, 0.0, 0.2429], ["H", 0.1667, 0.1667, 0.2429], ["H", 0.3333, 0.5, 0.2429], ["H", 0.5, 0.8333, 0.2429], ["H", 0.5, 0.3333, 0.2429], ["H", 0.6667, 0.6667, 0.2429], ["H", 0.8333, 0.0, 0.2429], ["H", 0.6667, 0.1667, 0.2429], ["H", 0.8333, 0.5, 0.2429], ["H", 0.0, 0.8333, 0.2429], ["H", 0.0, 0.3333, 0.2429], ["O", 0.3991, 0.188, 0.8417], ["Pr", 0.4752, 0.3111, 0.6845], ["Pr", 0.6934, 0.3005, 0.8498], ["O", 0.0992, 0.0113, 0.9012], ["Pr", 0.9537, 0.6319, 0.6367], ["Pr", 0.5437, 0.903, 0.8791], ["N", 0.7027, 0.8803, 0.9669], ["Pr", 0.8376, 0.5395, 0.7253], ["O", 0.1445, 0.8405, 0.9661], ["O", 0.3508, 0.4441, 0.8426], ["O", 0.7225, 0.7911, 0.7902], ["Pr", 0.3665, 0.7832, 0.626], ["N", 0.6245, 0.4769, 0.8342], ["N", 0.7576, 0.0206, 0.9138], ["O", 0.8274, 0.6694, 0.9645], ["O", 0.6495, 0.813, 0.6007], ["O", 0.9038, 0.1241, 0.7834], ["O", 0.0933, 0.6908, 0.728], ["N", 0.9283, 0.4781, 0.8336], ["N", 0.6555, 0.3453, 0.6032], ["Pr", 0.3119, 0.7608, 0.7499], ["O", 0.4884, 0.5014, 0.9641], ["O", 0.4142, 0.9009, 0.7898], ["Pr", 0.9834, 0.7892, 0.8807], ["O", 0.036, 0.1744, 0.6511], ["N", 0.9875, 0.8361, 0.6669], ["O", 0.9965, 0.8315, 0.8336], ["Pr", 0.4906, 0.2218, 0.9286], ["O", 0.0827, 0.6623, 0.9031], ["Pr", 0.2689, 0.4504, 0.9343], ["O", 0.4918, 0.7613, 0.7221], ["O", 0.0246, 0.5099, 0.9652], ["Pr", 0.4916, 0.1622, 0.7656], ["N", 0.7517, 0.6964, 0.7252], ["O", 0.6707, 0.34, 0.9639], ["O", 0.0025, 0.5073, 0.5996], ["N", 0.862, 0.1931, 0.6023], ["N", 0.3287, 0.5871, 0.5986], ["Pr", 0.8202, 0.6382, 0.8065], ["Pr", 0.3455, 0.5927, 0.6843], ["Pr", 0.1126, 0.3956, 0.624], ["O", 0.456, 0.6912, 0.9079], ["N", 0.4175, 0.464, 0.6574], ["Pr", 0.6481, 0.6962, 0.9378], ["O", 0.5779, 0.3538, 0.7302], ["O", 0.4265, 0.002, 0.9084], ["N", 0.1331, 0.2761, 0.9643], ["O", 0.0754, 0.3243, 0.8929], ["O", 0.5091, 0.9974, 0.9648], ["O", 0.3897, 0.358, 0.9043], ["Pr", 0.5562, 0.5107, 0.6189], ["O", 0.1739, 0.8287, 0.6032], ["O", 0.8175, 0.663, 0.6008], ["Pr", 0.2875, 0.8076, 0.935], ["O", 0.2333, 0.1324, 0.6854], ["Ti", 0.4403, 0.3581, 0.8227], ["Pr", 0.4926, 0.5364, 0.747], ["N", 0.0396, 0.0472, 0.7359], ["Pr", 0.4597, 0.73, 0.8134], ["Pr", 0.7442, 0.7435, 0.679], ["O", 0.7948, 0.0721, 0.706], ["Pr", 0.5589, 0.5784, 0.873], ["Pr", 0.1626, 0.0472, 0.6393], ["Pr", 0.2646, 0.9413, 0.8223], ["Pr", 0.8503, 0.9818, 0.8248], ["O", 0.3429, 0.5857, 0.7755], ["Pr", 0.5627, 0.9968, 0.6929], ["O", 0.3391, 0.6645, 0.965], ["N", 0.7687, 0.3053, 0.9003], ["Pr", 0.2017, 0.2156, 0.8708], ["O", 0.5461, 0.8239, 0.661], ["O", 0.4024, 0.9953, 0.7267], ["O", 0.7213, 0.5336, 0.661], ["O", 0.9961, 0.999, 0.6015], ["O", 0.5044, 0.0064, 0.5993], ["N", 0.3169, 0.7734, 0.8477], ["N", 0.4945, 0.1299, 0.6563], ["Pr", 0.7952, 0.9325, 0.7466], ["O", 0.1045, 0.1442, 0.8268], ["Pr", 0.1543, 0.183, 0.7769], ["Pr", 0.0715, 0.207, 0.6996], ["Ti", 0.8582, 0.1996, 0.8938], ["Pr", 0.1315, 0.9179, 0.7117], ["Pr", 0.8694, 0.5055, 0.9334], ["Pr", 0.127, 0.5488, 0.8634], ["O", 0.4263, 0.3487, 0.7841], ["O", 0.8331, 0.1807, 0.9675], ["O", 0.6659, 0.2227, 0.8025], ["Ti", 0.5148, 0.1701, 0.6184], ["O", 0.2528, 0.0385, 0.78], ["O", 0.7712, 0.6384, 0.9031], ["Pr", 0.0888, 0.047, 0.9487], ["O", 0.7861, 0.1279, 0.8585], ["N", 0.1678, 0.5916, 0.6534], ["N", 0.3502, 0.1842, 0.6036], ["N", 0.3225, 0.1473, 0.9626], ["Pr", 0.812, 0.0111, 0.6287], ["O", 0.8526, 0.5117, 0.7711], ["Pr", 0.8999, 0.3489, 0.7927], ["N", 0.6425, 0.7949, 0.8506], ["O", 0.2896, 0.4092, 0.719], ["Ti", 0.6941, 0.0281, 0.9489]]}, "definitions": "The barrier for holes is the channel's valence edge less the insulator's, and that for electrons is the insulator's conduction edge less the channel's. By our own rule, the glass's valence edge passes over one filled level for every 20 anions, which in oxides usually puts it 0.2 to 0.7 eV under the highest, and with nitrogen can put it further. Its conduction edge passes over up to as many empty levels that are spread over fewer than ten atoms.", "run_times": ["r²SCAN and HSE06 on the channel's crystal in our DFT code (8 atoms): 8 s on 16 vCPUs (Intel Xeon).", "melt, quench and vibrations of the glass with PET-MAD, 6 runs (94 atoms): 745 to 2,291 s each on 4 vCPUs (AMD EPYC, Intel Xeon).", "r²SCAN relaxation of the glass in our DFT code, 6 runs (94 atoms): 591 to 1,099 s each on 16 vCPUs (Intel Xeon).", "levels of the glass in our DFT code, once with HSE06 and twice with dielectric-dependent PBE0, 6 runs (94 atoms): 451 to 552 s each on 16 vCPUs (Intel Xeon).", "melt and quench of the insulator on the channel with PET-MAD, 10 runs (270 atoms): 620 to 3,597 s each on 16 vCPUs (AMD EPYC, Intel Xeon).", "r²SCAN relaxation of the stack in our DFT code, 10 runs (366 atoms): 353 to 1,117 s each on 16 vCPUs (AMD EPYC, Intel Xeon)."]}